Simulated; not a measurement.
{"series": "Films of Al2Sc (C15) with diffuse faces", "what_changes": "the face and the current's direction", "about": "These values are gathered from the members' own records, and the series may have further members that aren't given here. A pair of members is compared in the methods that have both. The methods disagree on it if two put it in opposite orders, each by more than any stated margin, and it's otherwise too close to tell if one is within that margin. Signs are counted likewise. A percentage is null where the mean size is within the margin. Agreement between methods doesn't show that they're right.", "quantities": [{"quantity": "the resistivity at 10 nm and 295 K, in µΩ cm", "methods_and_checks": ["Plane-wave PAW DFT, on perfect crystals, each at its functional's own 0 K lattice. Each film or square line is a flawless single crystal at 295 K, with the bulk's bands, and with walls that are assumed to scatter every electron diffusely. Grain boundaries, liners, surface states and confinement are left out, so the narrowest widths only show that model's limit. It's solved in the relaxation-time approximation, in which each state takes the transport time of the nearest patch of the Fermi surface in the bulk's full Boltzmann solution for scattering by phonons. A mean is over 192 evenly spread orientations, as for long grains in series. This model passed its lab check on elemental metals' films. With diffuse faces the main method differed from 16 measured rises in resistivity of thin single-crystal films, of 6 elemental metals and nearly all from one laboratory, by 39% on average (12 too low), where our limit for passing is 50%, and gave about half of the one magnet's. It differed from 12 less certain values by a factor of 1.5 on average. An earlier study of this model missed a stricter limit on more films. Lines are unchecked. No compound has a firm check. The indices count a conventional cell whose a, b and c are 7.56, 7.56 and 7.56 Å."], "members": [{"member": "(001), with the current along [110]", "r²SCAN": 22.0, "PBEsol": 24.6, "RPBE": 25.2}, {"member": "(001), with the current at right angles to [110]", "r²SCAN": 22.0, "PBEsol": 24.6, "RPBE": 25.2}, {"member": "(110), with the current along [1-10]", "r²SCAN": 23.1, "PBEsol": 25.7, "RPBE": 26.4}, {"member": "(110), with the current at right angles to [1-10]", "r²SCAN": 22.7, "PBEsol": 25.2, "RPBE": 25.9}, {"member": "(111), with the current along [10-1]", "r²SCAN": 22.5, "PBEsol": 25.2, "RPBE": 25.8}, {"member": "(111), with the current at right angles to [10-1]", "r²SCAN": 22.5, "PBEsol": 25.2, "RPBE": 25.8}], "agreement": {"margin": 0.2, "all methods": {"on_each_member's_sign": {"agree": 6, "disagree": 0}, "on_each_pair's_order": {"agree": 11, "disagree": 0, "too_close_to_tell": 4}}, "PBEsol against r²SCAN": {"on_each_member's_sign": {"agree": 6, "disagree": 0}, "on_each_pair's_order": {"agree": 11, "disagree": 0, "too_close_to_tell": 4}, "mean_difference": 2.62, "mean_absolute_difference_as_percent_of_the_mean_size": 11.6, "mean_absolute_difference_in_changes_between_members_as_percent_of_their_mean_size": 17.1}, "RPBE against r²SCAN": {"on_each_member's_sign": {"agree": 6, "disagree": 0}, "on_each_pair's_order": {"agree": 11, "disagree": 0, "too_close_to_tell": 4}, "mean_difference": 3.25, "mean_absolute_difference_as_percent_of_the_mean_size": 14.5, "mean_absolute_difference_in_changes_between_members_as_percent_of_their_mean_size": 11.8}}}]}